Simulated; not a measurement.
{"material": "ZrO2 with La on 12.5% of the cation sites and Ta on 12.5% of the cation sites, stress-free", "wanted": "its permittivity, stiffness and piezoelectric constants", "series": ["Fluorite oxides with 4 La on cation sites and 4 Ta on cation sites, in a cell of 32 formula units, stress-free: the host changes", "ZrO2 with 4 X on cation sites and 4 Ta on cation sites, in a cell of 32 formula units, stress-free: the element X changes", "ZrO2 with n La on cation sites and n Ta on cation sites, in a cell of 32 formula units, stress-free: the number n changes"], "method": "Plane-wave PAW DFT in our DFT code, at 0 K, in a neutral periodic cell of 32 formula units, Zr24La4Ta4O64, with a smooth cutoff centred at 570 eV (510 in HSE06). Structures were searched with the learned potential PET-MAD, and relaxed on the forces of r²SCAN+rVV10. The cations are in one fixed quasi-random arrangement. The search for the tetragonal phase leans against forms in which Hf and Zr lose their eighth bond, so such a form can lie lower. The cell's edges are relaxed and its angles held, but for the monoclinic one. Values in r²SCAN, PBEsol, LDA and HSE06 are each relaxed again in that functional, on its own lattice. Gaps are between the last filled and the first empty level on four k-points that include Γ, after a search for lower electronic states. Optical permittivities and Born charges are by perturbation theory, on k-points that our DFT code refines. The ions' harmonic response, the stiffness and the Berry phases are by finite differences on the k-point (¼, ¼, ¼), and in HSE06 on those four points.", "definitions": "Permittivities are relative and at fixed strain, stiffnesses are at fixed field, and piezoelectric constants are the proper ones. All are those of one domain, with no part from moving walls, hopping defects or a change of phase. Axes 1, 2 and 3 are x, y and z, which lie along or near each cell's a, b and c. In the polar phase a is the long axis, and c points along the polarisation as counted from the fluorite structure. The tetragonal phase has a cell like the fluorite's, and its fourfold axis is that of its largest shift, which is usually a. d33f is along c, with the plane across it clamped. A mean is a third of the trace. The effective polar frequency is that at which one vibration with all the Born charges' strength would give the ions' part of the permittivity. The shifts are means along axis 3, for a field or a strain along it, and linearity is tested only there. Coordinations are Hoppe's effective ones.", "known_errors": ["Mean errors of r²SCAN+rVV10 against measurements at room temperature, with marks that were set beforehand: monoclinic and polar fluorites' static permittivity, 17% on 4 values (mark 25%); bulk yttria-stabilised zirconia's static permittivity, 21% on 4 values (mark 20%) and 44% on 1 change with doping, which misses; doped tetragonal and cubic films' static permittivity, 41% on 6 values (mark 25%), which misses; yttria-stabilised zirconia's optical permittivity, 9% on 1 value (mark 10%).", "For HfO2 and its alloys alone, the sizes were off by these amounts: static permittivity −31 to +145% (8 values).", "For ZrO2 and its alloys alone, the sizes were off by these amounts: static permittivity −11 to +27% (6 values); optical permittivity +9% (1 value).", "Laboratories differ by up to about half on these permittivities. Stiffnesses, piezoelectric constants, strained films and uncompensated vacancies weren't checked against measurements.", "Against denser k-meshes, in one or two doped cells, the semilocal permittivities, stiffnesses and e33 moved by 0.2% at most, and the shears' e by under 2%, but the one k-point splits tetragonal HfO2's two equal principal values by up to 6%.", "In 16 polar cells VASP, along our DFT code's patterns of shifts, differed on average by 2.9% in the ions' part of ε33, 3.7% in e33 and 0.6% in C33.", "In 3 doped hafnias, the standard deviation between two or three quasi-random arrangements was 0 to 2% in the monoclinic phase's mean static permittivity, 1 to 5% in the polar one's, 18 to 39% in the tetragonal one's and 7 to 43% in e33.", "In 5 doped zirconias, the standard deviation between two or three quasi-random arrangements was 0 to 1% in the monoclinic phase's mean static permittivity, 1 to 10% in the polar one's, 2 to 7% in the tetragonal one's and 3 to 32% in e33."], "doubts": ["Some of these results are doubtful; see the notes after them."], "phases": {"polar orthorhombic (Pca2₁)": {"mean_static_permittivity": {"r²SCAN+rVV10": 37.9, "r²SCAN": 38.1, "PBEsol": 39.4, "LDA": 32.5}, "static_permittivity_11_22_33": {"r²SCAN+rVV10": [23.0, 36.8, 54.1], "r²SCAN": [23.6, 39.6, 51.0], "PBEsol": [24.6, 39.0, 54.7], "LDA": [23.6, 31.8, 42.0]}, "mean_optical_permittivity": {"r²SCAN+rVV10": 4.99, "r²SCAN": 4.93, "PBEsol": 5.46, "LDA": 5.53}, "e33_C_per_m2": {"r²SCAN+rVV10": -2.43, "r²SCAN": -0.93, "PBEsol": -2.68, "LDA": -1.6}, "e31_C_per_m2": {"r²SCAN+rVV10": -1.87, "r²SCAN": -2.13, "PBEsol": -2.28, "LDA": -1.77}, "e32_C_per_m2": {"r²SCAN+rVV10": -1.95, "r²SCAN": -1.23, "PBEsol": -2.01, "LDA": -1.62}, "e15_C_per_m2": {"r²SCAN+rVV10": -0.45, "r²SCAN": -0.63, "PBEsol": -0.44, "LDA": -0.13}, "e24_C_per_m2": {"r²SCAN+rVV10": 0.75, "r²SCAN": 0.54, "PBEsol": 0.76, "LDA": 1.12}, "d33_pm_per_V": {"r²SCAN+rVV10": -32.0, "r²SCAN": -10.9, "PBEsol": -26.3, "LDA": -2.6}, "d31_pm_per_V": {"r²SCAN+rVV10": 0.7, "r²SCAN": -16.3, "PBEsol": -12.2, "LDA": -4.3}, "d32_pm_per_V": {"r²SCAN+rVV10": -3.4, "r²SCAN": 0.0, "PBEsol": -0.7, "LDA": -2.2}, "d15_pm_per_V": {"r²SCAN+rVV10": -54.1, "r²SCAN": -69.2, "PBEsol": -41.3, "LDA": -1.9}, "d24_pm_per_V": {"r²SCAN+rVV10": 4.7, "r²SCAN": -0.8, "PBEsol": 7.8, "LDA": 17.3}, "d33f_pm_per_V": {"r²SCAN+rVV10": -24.62, "r²SCAN": -9.56, "PBEsol": -23.98, "LDA": -4.49}, "C11_C22_C33_GPa": {"r²SCAN+rVV10": [205, 343, 325], "r²SCAN": [167, 329, 321], "PBEsol": [195, 330, 306], "LDA": [288, 368, 355]}, "C23_C13_C12_GPa": {"r²SCAN+rVV10": [127, 66, 91], "r²SCAN": [130, 58, 81], "PBEsol": [118, 58, 84], "LDA": [137, 99, 125]}, "C44_C55_C66_GPa": {"r²SCAN+rVV10": [61, 15, 62], "r²SCAN": [64, 14, 52], "PBEsol": [57, 17, 61], "LDA": [68, 58, 95]}, "Hill_bulk_and_shear_moduli_GPa": {"r²SCAN+rVV10": [148, 49], "r²SCAN": [137, 47], "PBEsol": [137, 51], "LDA": [190, 84]}, "gap_eV": {"r²SCAN+rVV10": 4.11, "r²SCAN": 4.19, "PBEsol": 3.62, "LDA": 3.43}, "lattice_constants_A": {"r²SCAN+rVV10": [5.361, 5.124, 5.175], "r²SCAN": [5.42, 5.134, 5.193], "PBEsol": [5.341, 5.113, 5.161], "LDA": [5.247, 5.076, 5.107]}, "no_value": {"HSE06": "It distorted past our own limits for counting it as that phase, or changed its variant. It ended 0.36 Å rms from the pure polar phase, with 3 atoms over 0.7 Å from its sites, and 48% of the way to the tetragonal phase."}, "what_explains_them_in_r²SCAN+rVV10": {"volume_per_cation_site_A3": 35.55, "density_g_per_cm3": 6.559, "by_element": {"La": {"coordination": 7.2, "bond_A": 2.401, "bader_charge_e": 2.16, "mean_born_charge_e": 4.3, "shift_against_O_pm_per_MV_per_cm": 1.47, "shift_against_O_pm_per_percent_of_strain": -0.95}, "Zr": {"coordination": 6.3, "bond_A": 2.142, "bader_charge_e": 2.69, "mean_born_charge_e": 5.41, "shift_against_O_pm_per_MV_per_cm": 2.68, "shift_against_O_pm_per_percent_of_strain": -1.75}, "Ta": {"coordination": 5.5, "bond_A": 1.98, "bader_charge_e": 3.01, "mean_born_charge_e": 6.24, "shift_against_O_pm_per_MV_per_cm": 1.58, "shift_against_O_pm_per_percent_of_strain": -1.33}, "O": {"coordination": 3.0, "bond_A": 2.125, "bader_charge_e": -1.33, "mean_born_charge_e": -2.69}}, "largest_shear_stress_that_the_held_shape_leaves_GPa": 1.0, "anions'_mean_polar_shift_A": 0.17, "effective_polar_frequency_per_cm": 233, "ions'_part_of_the_permittivity_33": {"linear": 49.0, "between fields of ±1 MV/cm": 51.1}, "with_the_ions_clamped": {"e33_C_per_m2": 0.45, "C33_GPa": 422}, "ions'_part_of_e33_C_per_m2": {"linear": -2.87, "between strains of ±0.5%": -2.88}}}, "tetragonal (P4₂/nmc)": {"mean_static_permittivity": {"r²SCAN+rVV10": 39.7, "r²SCAN": 44.9, "PBEsol": 42.9, "LDA": 35.0, "HSE06": 32.1}, "static_permittivity's_principal_values": {"r²SCAN+rVV10": [25.6, 45.8, 47.8], "r²SCAN": [25.1, 45.2, 64.4], "PBEsol": [28.0, 48.5, 52.3], "LDA": [27.1, 37.6, 40.2], "HSE06": [21.3, 35.6, 39.5]}, "mean_optical_permittivity": {"r²SCAN+rVV10": 5.05, "r²SCAN": 5.02, "PBEsol": 5.53, "LDA": 5.55, "HSE06": 4.64}, "Hill_bulk_and_shear_moduli_GPa": {"r²SCAN+rVV10": [186, 58]}, "gap_eV": {"r²SCAN+rVV10": 4.22, "r²SCAN": 4.23, "PBEsol": 3.67, "LDA": 3.6, "HSE06": 5.31}, "lattice_constants_A": {"r²SCAN+rVV10": [5.171, 5.237, 5.162], "r²SCAN": [5.182, 5.265, 5.172], "PBEsol": [5.158, 5.212, 5.146], "LDA": [5.12, 5.156, 5.107], "HSE06": [5.17, 5.294, 5.151]}, "share_of_Hf_and_Zr_with_eight_bonds_of_those_that_vacancies_allow": {"r²SCAN+rVV10": 0.75, "r²SCAN": 0.71, "PBEsol": 0.75, "LDA": 0.79, "HSE06": 0.38}, "what_explains_them_in_r²SCAN+rVV10": {"volume_per_cation_site_A3": 34.95, "density_g_per_cm3": 6.671, "by_element": {"La": {"coordination": 7.9, "bond_A": 2.429, "bader_charge_e": 2.16, "mean_born_charge_e": 4.3, "shift_against_O_pm_per_MV_per_cm": 1.29}, "Zr": {"coordination": 6.7, "bond_A": 2.158, "bader_charge_e": 2.69, "mean_born_charge_e": 5.45, "shift_against_O_pm_per_MV_per_cm": 1.81}, "Ta": {"coordination": 4.8, "bond_A": 1.948, "bader_charge_e": 2.99, "mean_born_charge_e": 6.06, "shift_against_O_pm_per_MV_per_cm": 1.85}, "O": {"coordination": 3.0, "bond_A": 2.139, "bader_charge_e": -1.33, "mean_born_charge_e": -2.69}}, "largest_shear_stress_that_the_held_shape_leaves_GPa": 0.5, "anions'_mean_tetragonal_shift_along_a_b_c_A": [0.12, 0.25, 0.1], "effective_polar_frequency_per_cm": 226, "ions'_part_of_the_permittivity_33": {"linear": 41.3, "between fields of ±1 MV/cm": 42.3}}}, "monoclinic (P2₁/c)": {"mean_static_permittivity": {"r²SCAN+rVV10": 22.6, "r²SCAN": 23.2, "PBEsol": 23.3, "LDA": 21.8, "HSE06": 23.8}, "static_permittivity's_principal_values": {"r²SCAN+rVV10": [17.7, 24.0, 26.1], "r²SCAN": [18.2, 24.5, 26.9], "PBEsol": [18.4, 24.5, 27.1], "LDA": [17.3, 22.9, 25.3], "HSE06": [18.2, 23.3, 30.0]}, "mean_optical_permittivity": {"r²SCAN+rVV10": 4.98, "r²SCAN": 4.91, "PBEsol": 5.38, "LDA": 5.41, "HSE06": 4.52}, "Hill_bulk_and_shear_moduli_GPa": {"r²SCAN+rVV10": [132, 81]}, "gap_eV": {"r²SCAN+rVV10": 3.68, "r²SCAN": 3.72, "PBEsol": 3.2, "LDA": 3.16, "HSE06": 5.0}, "lattice_constants_A": {"r²SCAN+rVV10": [5.28, 5.167, 5.3], "r²SCAN": [5.355, 5.199, 5.295], "PBEsol": [5.315, 5.174, 5.278], "LDA": [5.235, 5.125, 5.247], "HSE06": [5.408, 5.206, 5.236]}, "what_explains_them_in_r²SCAN+rVV10": {"angles_deg": [90.0, 90.0, 98.2], "volume_per_cation_site_A3": 35.78, "density_g_per_cm3": 6.516, "by_element": {"La": {"coordination": 6.6, "bond_A": 2.358, "bader_charge_e": 2.13, "mean_born_charge_e": 4.32, "shift_against_O_pm_per_MV_per_cm": 0.64}, "Zr": {"coordination": 6.6, "bond_A": 2.149, "bader_charge_e": 2.68, "mean_born_charge_e": 5.34, "shift_against_O_pm_per_MV_per_cm": 0.69}, "Ta": {"coordination": 6.4, "bond_A": 2.045, "bader_charge_e": 3.02, "mean_born_charge_e": 6.35, "shift_against_O_pm_per_MV_per_cm": 0.64}, "O": {"coordination": 3.2, "bond_A": 2.143, "bader_charge_e": -1.33, "mean_born_charge_e": -2.67}}, "largest_shear_stress_that_the_held_shape_leaves_GPa": 0.9, "effective_polar_frequency_per_cm": 317, "ions'_part_of_the_permittivity_33": {"linear": 18.8, "between fields of ±1 MV/cm": 18.8}}}}, "changes": {"from": "ZrO2, stress-free", "the polar phase's mean static permittivity": {"r²SCAN+rVV10": 12.9, "r²SCAN": 12.3, "PBEsol": 13.0, "LDA": 8.0, "methods_agree_on_the_sign": "yes"}, "the polar phase's e33, in C/m²": {"r²SCAN+rVV10": -0.77, "r²SCAN": 0.55, "PBEsol": -1.12, "LDA": 0.18, "methods_agree_on_the_sign": "no"}, "the polar phase's d33 with its plane clamped, in pm/V": {"r²SCAN+rVV10": -20.19, "r²SCAN": -5.66, "PBEsol": -19.69, "LDA": 0.27, "methods_agree_on_the_sign": "no"}, "the tetragonal phase's mean static permittivity": {"r²SCAN+rVV10": -9.0, "r²SCAN": -11.9, "PBEsol": -8.6, "LDA": -5.2, "HSE06": -20.2, "methods_agree_on_the_sign": "yes"}, "the monoclinic phase's mean static permittivity": {"r²SCAN+rVV10": 2.8, "r²SCAN": 3.1, "PBEsol": 2.7, "LDA": 2.3, "HSE06": 4.6, "methods_agree_on_the_sign": "yes"}}, "r²SCAN+rVV10_structure_of_the_polar_phase": {"cell_A": [[10.723, 0.0, 0.0], [0.0, 10.248, 0.0], [0.0, 0.0, 10.351]], "fractional_positions": {"La": "0.0006 0.9950 0.9991; 0.5052 0.7582 0.7392; 0.4976 0.4994 0.4863; 0.2484 0.2465 0.0144", "Zr": "0.9907 0.0046 0.5038; 0.0065 0.7489 0.7445; 0.0119 0.7528 0.2485; 0.9838 0.4968 0.0006; 0.9703 0.5036 0.5034; 0.0044 0.2585 0.7624; 0.0112 0.2641 0.2689; 0.7630 0.9880 0.7524; 0.7675 0.9889 0.2509; 0.7379 0.7581 0.0028; 0.7358 0.7684 0.4955; 0.7618 0.4895 0.2365; 0.7354 0.2344 0.9781; 0.7410 0.2516 0.5010; 0.4800 0.9748 0.0017; 0.4880 0.0033 0.4941; 0.5210 0.7613 0.2488; 0.4957 0.4864 0.0034; 0.4956 0.2466 0.7450; 0.2559 0.9981 0.7511; 0.2414 0.0039 0.2587; 0.2415 0.7422 0.9978; 0.2337 0.7722 0.5003; 0.2295 0.2697 0.5236", "Ta": "0.7610 0.4879 0.7526; 0.5350 0.2396 0.2357; 0.2801 0.5010 0.7519; 0.2688 0.5050 0.2497", "O": "0.8602 0.8467 0.8668; 0.8899 0.8667 0.6248; 0.8628 0.8662 0.3761; 0.8790 0.8455 0.1321; 0.9255 0.5836 0.8172; 0.8071 0.6036 0.5921; 0.9258 0.5981 0.3318; 0.8236 0.5938 0.0729; 0.8410 0.3721 0.8781; 0.8904 0.3684 0.6339; 0.8445 0.3715 0.3803; 0.9050 0.3666 0.1351; 0.8878 0.1228 0.8454; 0.8263 0.1037 0.5888; 0.9184 0.1076 0.3488; 0.8195 0.1046 0.0962; 0.6232 0.8929 0.8817; 0.6417 0.9167 0.6152; 0.6127 0.9023 0.3691; 0.6378 0.8870 0.1263; 0.6837 0.6315 0.8324; 0.5645 0.6998 0.5345; 0.6825 0.6527 0.3219; 0.5823 0.6408 0.0812; 0.6003 0.3862 0.8614; 0.6563 0.3932 0.6258; 0.6082 0.3760 0.3423; 0.6546 0.3734 0.1065; 0.6543 0.1451 0.8209; 0.5688 0.1689 0.5688; 0.6779 0.1495 0.3280; 0.5746 0.1432 0.0809; 0.3507 0.8710 0.8742; 0.3731 0.8864 0.6068; 0.3588 0.8732 0.3637; 0.4015 0.8183 0.1023; 0.4128 0.5969 0.8548; 0.3200 0.6233 0.6124; 0.4210 0.6051 0.3005; 0.3140 0.5676 0.0760; 0.3588 0.3681 0.8659; 0.3836 0.3742 0.6310; 0.3192 0.3870 0.3837; 0.4148 0.3586 0.1485; 0.4096 0.1075 0.8567; 0.3352 0.1272 0.6163; 0.4304 0.1305 0.3389; 0.3434 0.0660 0.1097; 0.1178 0.8516 0.8662; 0.1353 0.8963 0.6218; 0.1038 0.8803 0.3774; 0.1548 0.8675 0.1341; 0.1671 0.6129 0.8400; 0.0694 0.6587 0.5736; 0.1794 0.6404 0.3344; 0.0728 0.6493 0.0828; 0.0829 0.3593 0.9085; 0.1475 0.3953 0.6662; 0.0809 0.3692 0.4212; 0.1448 0.3951 0.1706; 0.1433 0.1194 0.8502; 0.0730 0.1548 0.6083; 0.1720 0.1332 0.3868; 0.1008 0.1311 0.1514"}}, "notes_on_the_results": {"doubts": ["In r²SCAN+rVV10, r²SCAN and PBEsol the polar cell lies 37 to 45% of the way from the pure phase to the tetragonal phase, so its piezoelectric constants can be far from an undistorted one's.", "The polar phase's softest strain has a modulus of 9 GPa in r²SCAN+rVV10, 10 GPa in r²SCAN, 12 GPa in PBEsol and 53 GPa in LDA, so the constants d that involve it are uncertain.", "The methods disagree widely on the polar phase's e33, in C/m²: from -2.68 to -0.93.", "In every method the tetragonal cell has distorted with the cell's own period, and only 38 to 79% of the Hf and Zr that could have eight bonds keep them. That can halve its permittivity."]}, "run_times": ["one phase's search with PET-MAD, and its r²SCAN+rVV10 relaxations in our DFT code, 6 runs (96 atoms): 331 to 845 s each on 8 vCPUs (AMD EPYC).", "r²SCAN+rVV10 relaxations and responses to fields and strains, for 3 phases, in our DFT code (96 atoms): 2,676 s on 16 vCPUs (AMD EPYC).", "the phases relaxed again in r²SCAN, in our DFT code, with steps from PET-MAD (96 atoms): 288 s on 8 vCPUs (AMD EPYC).", "r²SCAN relaxations and responses to fields and strains, for 3 phases, in our DFT code (96 atoms): 1,981 s on 16 vCPUs (AMD EPYC).", "the phases relaxed again in PBEsol, in our DFT code, with steps from PET-MAD (96 atoms): 182 s on 8 vCPUs (AMD EPYC).", "PBEsol relaxations and responses to fields and strains, for 3 phases, in our DFT code (96 atoms): 1,665 s on 16 vCPUs (AMD EPYC).", "the phases relaxed again in LDA, in our DFT code, with steps from PET-MAD (96 atoms): 284 s on 8 vCPUs (AMD EPYC).", "LDA relaxations and responses to fields and strains, for 3 phases, in our DFT code (96 atoms): 1,271 s on 16 vCPUs (AMD EPYC).", "HSE06 relaxations and responses to fields and strains, for 3 phases, in our DFT code (96 atoms): 498 s on one H200."]}